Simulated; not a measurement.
{"film": "amorphous InGaZnO₄ (cooled at 3 K/ps)", "defect": "an oxygen vacancy", "method": "Plane-wave PAW DFT in VASP 6.6.1, with the potentials In_d, Ga_d_GW, Zn, O and H, at 450 eV, in a periodic amorphous cell of about 72 metal atoms, made self-consistent at the one k-point (¼, ¼, ¼). Each run begins with a rough one in PBEsol, which in a charged cell gives a BRMIX warning, as it starts from neutral atoms. Every run is a single point at a structure that r²SCAN relaxed in our DFT code, in a cell that a learned potential had quenched. A defect's structure is a minimum from a search about one site. It needn't be the lowest there, nor its charge the stable one. The cell has one defect for about 100 O, and a uniform background cancels any charge. Its O are matched to the perfect film's by the least movement, which also names any vacant site, and a distance from the defect is from the nearest of that site and its H. r²SCAN and LAK are meta-GGAs, and HSE06 is a screened hybrid. A shift is a core electron's binding energy, as XPS sees it, less its element's mean in the perfect cell. An initial-state shift has no hole, and is that of the depth of r²SCAN's 1s level, for the metals too. A shift with the hole comes from the cost in total energy of taking an electron from one atom's O 1s, In 3d, Ga 2p or Zn 2p shell and out of the cell, while the valence electrons relax, without spin, and the atoms and the other core electrons are held. That cost less the 1s level's depth is set against its mean over eight O, or two atoms of that metal, drawn at random from the perfect cell, and the difference is added to the initial-state shift. A defect's cell is aligned with the perfect one on the levels of the half of the atoms that lie furthest from the defect. The atoms described are any hydroxyl's O, the nearest metal to any H on metal and, where electrons are trapped, the nearby metal or pair of metals whose spheres gain most s electrons in r²SCAN. Beside an H, those must also match the metals that hold the electrons in our DFT code. If that leaves no O or no metal, the most changed one is added, which is that within 4 Å whose 1s level the defect moves most, up or down. In, Ga and Zn count as bonded to O within 2.65, 2.35 and 2.5 Å, and to H within 2.45, 2.2 and 2.25, and H to O within 1.3.", "film's_making": "The film is modelled by 8 cubic, periodic and stoichiometric cells of 168 atoms, with no surface and no hydrogen of their own. A learned potential cooled each from a melt, at 3 K/ps from 1,900 to 700 K, at no pressure. r²SCAN relaxed the cells to zero pressure, though a cube keeps a shear stress of about 1 GPa, and aged them: it put a vacancy (neutral, and +2) or a proton at each O, or a hydride beside each metal atom, relaxed, undid that and relaxed again, and kept any form that was over 0.04 eV lower with no O–O or metal–metal bond. A wider search can still find lower ones. A sputtered or ALD film isn't made so, and its structure may differ.", "known_errors": "An initial-state shift can have the wrong sign beside a defect: in our first 450 or so defects, r²SCAN's hole added 0.4 to 1.0 eV at a hydroxyl, and took 0.3 to 1.0 eV from a metal with trapped electrons, 0.2 ± 0.1 from a hydride's metal and 0.1 ± 0.2 from an O beside a vacancy. Beside a charged defect that was alone, with no free carriers, the shifts would be roughly 0.2 eV higher for each positive charge and lower for each negative one, which can be 100% of them, and that isn't added. The few drawn atoms leave the zero of the shifts with a hole unsure by about 0.04 eV, or 8% of a shift of 0.5 eV. In five defects' cells, a cutoff of 600 eV or four k-points moved r²SCAN's shifts by at most 0.01 eV, or 2% of their mean size. Between gases, such shifts were within about 5% of those of PySCF with all electrons, though each metal had only two or three gases. No larger cell was tried, and no second code has repeated a film.", "lab_check": "Against hydroxyls' measured O 1s shifts in eight crystalline hydroxides and oxyhydroxides, r²SCAN's were 14% (0.16 eV) off on average, mostly too small, which passes our bar of 25%. LAK's and HSE06's were 12% off. In amorphous InGaZnO₄, ZnGa₂O₄ and ZnAl₂O₄, seven separations of O 1s from a metal's line, less the same in that metal's own oxide, were 92% (0.23 eV) off in r²SCAN, which misses that bar, though the sources themselves scatter by 0.1 to 0.3 eV. The shifts of metal–metal bonds in GaSe and InSe had the right sign and were 33% too small, but are too few for a test. No shift at a vacancy or a hydride was checked.", "series": "XPS shifts: oxygen vacancies in amorphous InGaZnO₄ (cooled at 3 K/ps)", "cell": {"name": "cell 5, site 73", "atoms_with_no_defect": "In24 Ga24 Zn24 O96", "side_Å": 12.88, "film's_density_g/cm³": 5.88}, "charge": "+2", "metals_about_the_vacant_site_in_the_perfect_film": "In2GaZn", "atoms_within_4_Å_of_the_defect_or_described_below,_by_their_numbers_in_this_cell,_xyz_in_Å": "the vacant site: 0.00 0.00 0.00; Zn 67: 1.80 0.13 0.76; O 142: 0.42 1.58 1.65; O 162: -2.28 -0.26 0.63; In 14: -0.12 -0.58 -2.34; O 99: 0.82 -1.42 1.81; O 139: -0.78 -2.19 -1.06; Ga 46: -0.42 -2.44 0.72; In 9: -1.64 1.46 1.71; O 134: -1.78 0.62 -2.04; O 135: 2.30 1.78 -0.15; O 140: 2.74 -1.46 0.03; Zn 66: 0.74 3.07 0.28; O 97: 1.09 1.02 -2.85; Ga 26: -3.09 -0.13 -1.03; Zn 51: -1.59 2.52 -2.15; Ga 32: 2.27 -2.69 1.27; O 154: -1.67 -2.70 2.01; O 85: -0.56 3.58 -1.02; In 19: 0.08 -0.95 3.68; O 74: -1.79 0.04 3.36; O 143: 1.71 -1.73 -3.00; Zn 65: 2.80 1.85 -1.97; O 157: 3.21 0.56 2.23; O 152: 0.95 -3.80 0.58", "about_this_form": ["A wider search in r²SCAN has since found a lower form at this site and charge."], "atoms": [{"line": "O 1s of atom 99", "is": "the most changed O within 4 Å", "neighbours_(and_how_many_O_each_metal_has)": "Ga at 1.95 Å (4 O), Ga at 2.00 Å (4 O), In at 2.07 Å (4 O), Zn at 2.11 Å (5 O)", "from_the_defect_Å": 2.44, "in_the_perfect_film": "Ga at 1.90 Å (4 O), Ga at 2.02 Å (5 O), In at 2.03 Å (4 O), Zn at 2.36 Å (5 O)", "moved_from_there_Å": 0.25, "initial-state_shift_in_r²SCAN_eV": 1.19, "of_which_the_change_from_the_perfect_film_eV": 0.74, "shift_with_the_hole_eV": {"r²SCAN": 1.1, "LAK": 1.09, "HSE06": 1.16}}, {"line": "Ga 2p of atom 32", "is": "the most changed metal within 4 Å", "neighbours": "O at 1.78, 1.81, 1.86 and 2.00 Å; nearest metal Ga at 2.76 Å", "from_the_defect_Å": 3.74, "in_the_perfect_film": "O at 1.82, 1.83, 1.83 and 1.90 Å; nearest metal Zn at 2.99 Å", "moved_from_there_Å": 0.28, "initial-state_shift_in_r²SCAN_eV": 0.37, "of_which_the_change_from_the_perfect_film_eV": 0.61, "shift_with_the_hole_eV": {"r²SCAN": 0.36, "LAK": 0.37, "HSE06": 0.39}}], "other_atoms_within_4_Å": {"columns": "the atom (and its neighbours), its distance from the defect in Å, its initial-state shift in r²SCAN, and the change in that from the perfect film, in eV", "rows": ["Zn 67 (5 O) 1.96 0.30 0.48", "O 142 (In2Zn2) 2.32 0.21 0.47", "O 162 (In2Ga, was In2Ga2) 2.38 -0.12 -0.30", "In 14 (5 O, was 6 O) 2.42 0.06 0.30", "O 139 (InGaZn) 2.55 0.44 0.40", "Ga 46 (4 O, was 5 O) 2.58 0.53 0.37", "In 9 (5 O) 2.78 0.47 0.01", "O 134 (InGaZn) 2.78 -0.35 0.07", "O 135 (Zn4) 2.91 -0.18 0.18", "O 140 (InGaZn) 3.10 -0.02 0.26", "Zn 66 (5 O) 3.17 -0.28 0.17", "O 97 (In2GaZn) 3.21 -0.44 0.13", "Ga 26 (4 O) 3.26 -0.38 -0.07", "Zn 51 (4 O) 3.68 -0.78 -0.18", "O 154 (InGaZn) 3.76 0.15 0.36", "O 85 (InZn2) 3.76 -0.92 -0.06", "In 19 (4 O) 3.80 0.97 0.18", "O 74 (In3Ga) 3.81 0.87 0.17", "O 143 (In3Ga) 3.87 0.18 0.13", "Zn 65 (5 O) 3.89 -0.20 -0.05", "O 157 (InGaZn2) 3.95 0.35 -0.03", "O 152 (InGa2, was In2Ga) 3.96 0.45 0.73"]}, "initial-state_shifts_in_r²SCAN_of_the_cell's_95_O": {"mean_change_from_the_perfect_film_of_the_14_within_4_Å_eV": 0.23, "greatest_eV": {"here": 1.19, "at_the_same_sites_in_the_perfect_film": 0.79}, "number_over_+0.8_eV": {"here": 3, "at_the_same_sites_in_the_perfect_film": 0}}, "rough_addition_to_the_shifts_beside_the_defect_if_it_were_alone,_with_no_background_or_free_carriers,_as_a_point_charge_in_the_film's_calculated_static_permittivity_eV": 0.41, "mean_seconds_for_one_hole_on_16_vCPUs,_with_the_last_two_starting_from_r²SCAN's_orbitals": {"the start in PBEsol": 346, "r²SCAN": 658, "LAK": 661, "HSE06": 3361}, "run_times": ["r²SCAN ground state, with core levels and field gradients, in VASP, 2 runs (167 to 168 atoms): 644 to 863 s each on 16 vCPUs (AMD EPYC).", "single points with a core hole in r²SCAN, then LAK, then HSE06, in VASP, 2 runs (167 atoms): 4,798 to 5,258 s each on 16 vCPUs (AMD EPYC, Intel Xeon).", "LAK ground state, with core levels and field gradients, in VASP (167 atoms): 1,013 s on 16 vCPUs (AMD EPYC).", "HSE06 ground state, with core levels and field gradients, in VASP (167 atoms): 3,953 s on 16 vCPUs (Intel Xeon)."]}